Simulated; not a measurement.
{"formula": "AgCuSc2O4", "space_group": "P-6m2", "property": "band gap", "method": {"name": "HSE06, without phonons or spin–orbit coupling, but for the values that name the coupling", "program": "dft", "known_error": "In our tests on 80 compounds of Cu or Ag, HSE06 missed the measured gap by 0.35 eV on average, and was usually too narrow."}, "notes": ["The remaining notes are on the crystal's structure and ground state.", "r²SCAN binds monovalent Cu in oxides too weakly against divalent Cu and the metal, by about 0.1 eV for each Cu atom in our test against measurement. So it makes Cu₂O unstable against CuO and Cu, though the real one is stable."], "values": {"band_gap_eV": 3.07, "gap_type": "indirect", "valence_top_at": "H", "conduction_bottom_at": "Γ", "least_direct_gap_eV": 3.57, "least_direct_gap_at": "M", "band_gap_with_spin_orbit_eV": 3.06}, "structure": {"cell": {"a": 3.21, "c": 11.877}, "sites": [["Ag", "1a", 0, 0, 0], ["Cu", "1d", "1/3", "2/3", 0.5], ["Sc", "2i", "2/3", "1/3", 0.2608], ["O", "2g", 0, 0, 0.1748], ["O", "2h", "1/3", "2/3", 0.3467]], "relaxed_in": "r²SCAN", "starting_structure": "a calculated one from the Open Quantum Materials Database"}, "ground_state": {"method": "r²SCAN", "program": "dft", "energy_above_hull_meV_per_atom": 59, "band_gap_eV": 2.01, "magnetic_order": "none"}, "notes_on_the_results": {"notes": ["The gap with spin–orbit coupling is HSE06's, less the 0.01 eV that the coupling takes from the gap in r²SCAN on this structure."]}, "run_times": {"this_property": ["HSE06 single point with band energies (8 atoms, 98 k-points, bands at 6 k-points): 18 s on 16 vCPUs (AMD EPYC).", "r²SCAN+SOC single point with band energies (8 atoms, 98 k-points, with a search for the band edges over many further k-points): 15 s on 16 vCPUs (AMD EPYC).", "Together these used 8.8 vCPU-minutes.", "Of these, the runs added for a study of the band edges with spin–orbit coupling (methods run: r²SCAN+SOC) used 4.0 vCPU-minutes.", "A calculation may also rest on runs that weren't added for it."]}}